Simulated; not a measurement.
{"formula": "La5Ge5Si2", "space_group": "C2/m", "property": "orbital make-up of the electronic states", "method": {"name": "r²SCAN, with Löwdin's projections of the states", "program": "our DFT code", "known_error": "In our tests on 61 crystals, our DFT code and VASP agreed within 0.05 eV on a centre and 1 point on a share nine times in ten, but another choice of orbitals often changes a share by 10 to 60% of itself, and typically moves a centre by 0.1 eV, or by 0.3 for an early metal's d and 0.7 for a metal's p."}, "notes": ["Our DFT code projects the states on free atoms' orbitals, made orthogonal by Löwdin's method, and our own script averages over energy, so counts and shares are approximate.", "A shell's centre is the mean energy of the middle 80% of its filled states, over all its element's atoms, and its marks are the means around their 10% and 90% points. Its count includes its share of the bonds, so a formally empty shell has one too.", "Energies are from the Fermi level, and states are counted down to −12 eV, or −17 for La 5d, Ge 4s, Ge 4p and Si 3p. A shell may have gaps between its marks, so its centre is a mean and needn't be a level. Weight in a distant band can pull a mark far out, and the centre too.", "Densities of states are of both spins, and are converged to about 5%, except beside narrow peaks and in dips. Those at the Fermi level are averaged over about 0.1 eV, so beside a steep edge they take in its tail.", "The rest of the states lies in shells that aren't named, such as most elements' outer s, or in no orbital, as between the atoms. Most metals' empty p shells aren't projected on, so their neighbours' counts and shares take in part of that weight.", "The d shell of La is wide enough to take in part of the neighbours' states, so its weight in the filled states and at the Fermi level can be too high.", "The f shell of La is empty in the free atom, so its count is mixed in from other states, and its weight in the filled states and at the Fermi level depends much on the projection."], "values": {"filled_shells": {"La 5d": {"electrons_per_atom": 2.1, "centre_eV": -2.24, "lower_mark_eV": -7.7, "upper_mark_eV": -0.5}, "La 4f": {"electrons_per_atom": 0.2, "centre_eV": -1.47, "lower_mark_eV": -5.2, "upper_mark_eV": -0.2}, "Ge 4s": {"electrons_per_atom": 1.4, "centre_eV": -8.27, "lower_mark_eV": -10.3, "upper_mark_eV": -3.9}, "Ge 4p": {"electrons_per_atom": 2.8, "centre_eV": -2.38, "lower_mark_eV": -5.8, "upper_mark_eV": -0.7}, "Si 3p": {"electrons_per_atom": 2.7, "centre_eV": -3.44, "lower_mark_eV": -8.4, "upper_mark_eV": -1.2}}, "states_at_the_fermi_level_per_eV_per_atom": 0.44, "mean_states_per_eV_per_atom_in_ranges_from_the_fermi_level": {"−1.5 to 0 eV": 0.55, "−0.3 to 0 eV": 0.37, "0 to 0.3 eV": 0.41, "0 to 1.5 eV": 0.62}, "shares_at_the_fermi_level_percent": {"La 5d": 48, "Ge 4p": 26, "La 4f": 9, "Si 3p": 6, "Ge 4s": 3, "the rest": 8}, "states_at_the_fermi_level_per_eV_per_atom_of_its_element": {"La 5d": 0.51, "La 4f": 0.094, "Ge 4s": 0.031, "Ge 4p": 0.27, "Si 3p": 0.17}}, "structure": {"cell": {"a": 15.334, "b": 4.213, "c": 11.579, "beta": 126.53}, "sites": [["La", "2a", 0, 0, 0], ["La", "4i", 0.3138, 0, 0.4211], ["La", "4i", 0.3734, 0, 0.1788], ["Ge", "2c", 0, 0, 0.5], ["Ge", "4i", 0.059, 0, 0.3139], ["Ge", "4i", 0.3018, 0, 0.8657], ["Si", "4i", 0.3776, 0, 0.732]], "relaxed_in": "r²SCAN", "starting_structure": "a calculated one from the Alexandria database"}, "ground_state": {"method": "r²SCAN", "program": "our DFT code", "energy_above_hull_meV_per_atom": 39, "magnetic_order": "none"}, "notes_on_the_results": {"notes": ["Within 1.5 eV of the Fermi level the density of states, per eV and atom and averaged over about 0.1 eV, is highest (1.09) at the upper end of that range. Within 1.5 eV of the Fermi level it is lowest (0.35) at −0.20 eV."]}, "run_times": {"this_property": ["Our DFT code, r²SCAN single point with density of states (12 atoms, 9×9×9 k-mesh, 17×17×17 k-mesh for the density of states): 3.8 min on 16 vCPUs (AMD EPYC)."]}}